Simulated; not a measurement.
{"formula": "Ba4LuMn3O12", "space_group": "R-3m", "property": "relaxed structure and formation energy", "method": {"name": "r²SCAN+U (U = 1.7 eV on Mn)", "program": "dft", "known_error": "On oxides and halides with a U in our tests, it missed measured formation enthalpies by 0.03 eV per atom and volumes by 1% on average. Its competing phases and elements may have used any of our builds. Put on one zero, their energies agreed within 0.13 meV per atom in nine of ten, but about one magnetic run in fifty ended in another state."}, "notes": ["A learned potential took the relaxation's first steps, and DFT finished it. No distortion of lower symmetry was looked for, except any that an order of spins or orbitals brings, so the crystal may be unstable against one.", "The hull is built from a list of measured and predicted phases of these elements, in the same method. Most of those were relaxed by a learned potential and then loosely by DFT, which in a few left the potential's cell as it was.", "The energies of the metals with a U, and of O₂, F₂ and Cl₂, each have a shift that is fitted to measured formation enthalpies.", "The states at the Fermi level are averaged over about 0.1 eV.", "A label such as Ba1 counts that element's sites, in the structure's order.", "The formation energy is relative to bcc Ba, hcp Lu (ferromagnetic in r²SCAN, unlike the real metal; the moments lower that metal by about 25 meV per Lu atom), Mn's fitted energy and O₂'s fitted energy.", "Our list of phases has no other structure of this formula, so none was compared.", "r²SCAN+U can choose the wrong magnetic order, or give one to a crystal that really has none."], "caution": "Some of these results are doubtful; see the notes after them.", "values": {"formation_energy_eV_per_atom": -2.72, "energy_above_hull_meV_per_atom": 1, "band_gap_eV": 0.0, "states_at_fermi_level_per_eV_per_atom": 0.51, "unenhanced_sommerfeld_coefficient_mJ_per_K2_per_mol_of_atoms": 1.21, "density_g_per_cm3": 6.57, "volume_Å3_per_atom": 13.66, "magnetic_order": "ferrimagnetic", "kind_of_order_is_decided_in_this_method": false, "net_moment_μB_per_formula_unit": 2.0, "dimensions_of_bonding": 3, "is_polar": false, "nearest_neighbours_Å": {"Mn–O": 1.84, "Lu–O": 2.16, "Ba–O": 2.84}, "neighbours": {"Ba1 and Ba2": "12 O at 2.84 to 3.05 Å", "Lu": "6 O at 2.16 Å [LuO₆ octahedron]", "Mn1 and Mn2": "6 O at 1.84 to 1.97 Å [MnO₆ octahedron, angles 80 to 96°]", "O1": "2 Mn at 1.90 and 1.97 Å (81° apart) and 4 Ba (1 at 2.84, 2 at 2.90 and 1 at 2.93 Å)", "O2": "1 Mn at 1.84 Å, 1 Lu at 2.16 Å and 4 Ba (2 at 2.90, 1 at 3.01 and 1 at 3.05 Å)"}, "shortest_distances_of_other_pairs_Å": {"Mn–Mn": 2.53, "Ba–Mn": 3.44, "Ba–Lu": 3.61, "Ba–Ba": 3.94, "Lu–Mn": 3.99}, "lowest_mixture_of_other_formulas": [{"formula": "Ba6Mn5O16", "space_group": "Cmce", "share_of_atoms": 0.675, "formation_energy_eV_per_atom": -2.586, "structure_is_from": "the Materials Project"}, {"formula": "Lu2O3", "space_group": "Ia-3", "share_of_atoms": 0.125, "formation_energy_eV_per_atom": -3.949, "structure_is_from": "the Materials Project"}, {"formula": "BaMnO3", "space_group": "P6_3mc", "share_of_atoms": 0.125, "formation_energy_eV_per_atom": -2.539, "structure_is_from": "the Materials Project"}, {"formula": "BaO2", "space_group": "I4/mmm", "share_of_atoms": 0.075, "formation_energy_eV_per_atom": -2.186, "structure_is_from": "the Materials Project"}], "energy_above_that_mixture_meV_per_atom": 1}, "structure": {"cell": {"a": 5.785, "c": 28.282}, "sites": [["Ba", "6c", 0, 0, 0.1297], ["Ba", "6c", 0, 0, 0.2845], ["Lu", "3a", 0, 0, 0], ["Mn", "3b", 0, 0, 0.5], ["Mn", "6c", 0, 0, 0.4107], ["O", "18h", 0.1463, 0.8537, 0.4575], ["O", "18h", 0.157, 0.843, 0.6229]], "relaxed_in": "r²SCAN+U (U = 1.7 eV on Mn)", "before_relaxation": {"source": "a guess, made by putting other elements into another crystal's structure, and relaxing or resizing it with learned potentials", "space_group": "R-3m", "cell": {"a": 5.751, "c": 28.339}, "sites": [["Ba", "6c", 0, 0, 0.1298], ["Ba", "6c", 0, 0, 0.2841], ["Lu", "3a", 0, 0, 0], ["Mn", "3b", 0, 0, 0.5], ["Mn", "6c", 0, 0, 0.41], ["O", "18h", 0.1457, 0.8543, 0.458], ["O", "18h", 0.1569, 0.8431, 0.6229]]}}, "notes_on_the_results": {"notes": ["Through its 12 O, Ba1 shares faces with 7 Ba, 1 Lu and 6 Mn, and corners with 9 Ba and 3 Mn. Through its 12 O, Ba2 shares faces with 7 Ba, 3 Lu and 4 Mn, and corners with 9 Ba and 3 Mn. Through its 6 O, Lu shares faces with 8 Ba, and corners with 6 Mn. Through its 6 O, Mn1 shares faces with 6 Ba and 2 Mn, and corners with 6 Ba. Through its 6 O, Mn2 shares faces with 7 Ba and 1 Mn, and corners with 3 Ba and 3 Lu.", "The relaxed crystal is itself among the listed phases, one built by analogy with a form of Ba₄CeMn₃O₁₂.", "The magnetic order is undecided, since the lowest states are too close to rank with confidence.", "Occupations of the d shells' natural orbitals, out of 1 for each spin, with U = 1.7 eV on Mn: Mn1, majority 0.99 × 3, 0.48 × 2 and minority 0.34 × 2, 0.14 × 3; Mn2, majority 0.98 × 2, 0.95, 0.49 × 2 and minority 0.33 × 2, 0.15 × 3.", "The electrons with a U may settle in several states, and this is the lowest that a search found in this cell.", "Its Fermi level lies about 0.3 eV below a gap of about 2.4 eV, with 1 hole between them for every 20 atoms. A functional without exact exchange, or a high symmetry, can spread out a carrier that the real crystal traps.", "The crystal comes out as a metal with its U, which suits insulators: a U favours moments, and an order of charges or orbitals that would open a gap can be missed."]}, "run_times": {"relaxation_and_ground_state": ["The learned potential PET-OMat, first guess at the structure, which DFT may not use (20 atoms): 7 s on 4 vCPUs (AMD EPYC).", "r²SCAN+U single point, 18 runs (20 atoms): from 15 s (25 k-points, spin-polarised, light settings) to 74 s (32 k-points, spin-polarised) on 4 vCPUs (Intel Xeon), summing to 11 min.", "r²SCAN+U single point, 24 runs (spin-polarised): from 7 s (20 atoms, 64 k-points, light settings) to 69 s (40 atoms, 196 k-points) on 16 vCPUs, summing to 9.0 min.", "r²SCAN+U search for the lowest filling of the orbitals, 2 runs (20 atoms, 16 k-points, spin-polarised, light settings): 25 to 51 s each on 4 vCPUs (Intel Xeon).", "r²SCAN+U relaxation, 4 runs (spin-polarised): from 47 s (20 atoms, 196 k-points, 6 steps) to 86 s (40 atoms, 80 k-points, 5 steps) on 16 vCPUs (Intel Xeon), summing to 3.9 min.", "r²SCAN+U single point with band energies, 2 runs (20 atoms, 392 k-points, spin-polarised): 37 s (bands at 3 k-points) and 67 s (bands at 98 k-points) on 16 vCPUs (Intel Xeon).", "Together these used 4.8 vCPU-hours."]}}